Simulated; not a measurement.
{"formula": "Cs2LiCaBr5", "space_group": "Cmc2_1", "property": "effective masses", "method": {"name": "r²SCAN+rVV10 without spin–orbit coupling or phonons, as the bare bands' conductivity masses, averaged over each edge's carriers at 300 K", "program": "The DFT code and BoltzTraP2 26.3.1", "known_error": "We have no test on bands as narrow as its holes', whose masses depend strongly on the functional, and whose real carriers often hop as small polarons, while in our tests the electrons' masses of 12 semiconductors were 8% off HSE06's."}, "notes": ["A carrier's mass is the harmonic mean over directions.", "The distance to the next band is the least at one k-point, among the states within 0.1 eV of the edge.", "Values are capped at 50 mₑ. A heavier mass is only rough, and the interpolation's noise can make it far too light.", "Coordinates of k are in the reciprocal axes of the conventional cell.", "The remaining notes are on the crystal's structure and ground state.", "The gap of a halide in r²SCAN+rVV10 is typically 25 to 35% too narrow, by our tests."], "caution": "Some of these results are doubtful; see the notes after them.", "values": {"electron_mass_mₑ": 0.86, "electron_masses_by_direction_mₑ": {"along a": 0.44, "along c": 0.96, "along b": 6.0}, "electron_density_of_states_mass_mₑ": 1.6, "effective_density_of_conduction_states_at_300_K_per_cm3": 5e+19, "conduction_bottom_at": "zone-boundary point k = (0, 1, 0)", "distance_to_the_next_conduction_band_eV": 0.0, "hole_mass_mₑ": 5.1, "hole_masses_by_direction_mₑ": {"along a": 1.9, "along c": 26, "along b": "over 50"}, "hole_density_of_states_mass_mₑ": 6.2, "effective_density_of_valence_states_at_300_K_per_cm3": 3.8e+20, "valence_top_at": "Γ", "distance_to_the_next_valence_band_eV": 0.0}, "structure": {"cell": {"a": 4.429, "b": 20.449, "c": 14.172}, "sites": [["Cs", "4a", 0, 0.1076, 0], ["Cs", "4a", 0, 0.1284, 0.3779], ["Li", "4a", 0, 0.4361, 0.2361], ["Ca", "4a", 0, 0.2079, 0.669], ["Br", "4a", 0, 0.0665, 0.6439], ["Br", "4a", 0, 0.2837, 0.0349], ["Br", "4a", 0, 0.3119, 0.3047], ["Br", "4a", 0, 0.3447, 0.6859], ["Br", "4a", 0, 0.4972, 0.383]], "relaxed_in": "r²SCAN+rVV10", "starting_structure": "a calculated one from the Alexandria database"}, "ground_state": {"method": "r²SCAN+rVV10", "program": "dft", "energy_above_hull_meV_per_atom": 24, "magnetic_order": "none"}, "notes_on_the_results": {"notes": ["The valence band comes within 0.02 eV of its top at the zone-boundary point k = (0, 1, 0) too.", "Holes, whose edge lies at Γ: 1.85 mₑ along a, 26.4 along c and 310 along b, with a harmonic mean of 5.15. Their band comes within 0.02 eV of that edge at the zone-boundary point k = (0, 1, 0), where the gap counts as direct. Their density-of-states mass, with all bands and valleys, is 6.17 mₑ. At the edge's own wavevector, the next band lies 0.04 eV lower. Among the states within 0.1 eV of the edge, that vertical distance falls to zero.", "HSE06 puts the conduction bottom at Γ, so the electrons' masses may differ from these."]}, "run_times": {"this_property": ["r²SCAN+rVV10 single point with band energies, 6 runs (18 atoms, 20 k-points): from 19 s (bands at 26 k-points) to 97 s (bands at 320 k-points) on 16 vCPUs (Intel Xeon), summing to 5.2 min.", "BoltzTraP2, band interpolation and Boltzmann transport (18 atoms, 11 bands, 308 irreducible k-points): 7 s on 4 vCPUs (AMD EPYC).", "Together these used 83 vCPU-minutes."]}}